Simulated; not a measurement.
{"formula": "CaNb2F12", "space_group": "C2", "property": "Seebeck coefficient against doping and temperature", "of": {"carriers": "electrons"}, "method": {"name": "Boltzmann equation at a constant relaxation time, on r²SCAN's bands with spin–orbit coupling and without rVV10", "program": "The DFT code and BoltzTraP2 26.3.1", "known_error": "In our only tests with gaps over 1 eV in r²SCAN, on three oxides and TiCoSb, whose gaps reach 2.2 eV, it fell short of all 14 measured coefficients, typically by a third. Our checks add no k-points between the lines that a note describes, so a value can occasionally be off by several times what they show, above all where many bands cross near an edge, as in a supercell."}, "notes": ["Each mass is that of one parabolic band with as many electrons and the same conductivity or Seebeck coefficient.", "The values without an axis are for grains of all orientations side by side. In so low a symmetry the axes are the conductivity's principal ones, which are found anew at each doping and temperature.", "While one sign of carrier conducts, the coefficient depends on how the relaxation time changes with energy, and not on its length. The second set of values has scattering in proportion to the density of states, which in doped crystals missed measurements by more, nearly always falling short, and sometimes had the wrong sign.", "Doping only moves the Fermi level in the static crystal's bands, which is crude at 10²¹ per cm³. Phonon drag and polarons are left out, and whether the crystal can be so doped or so heated isn't calculated.", "The remaining notes are on the crystal's structure and ground state.", "The gap of a halide in r²SCAN+rVV10 is typically 25 to 35% too narrow, by our tests."], "caution": "Some of these results are doubtful; see the notes after them.", "values": {"net_doping_per_cm3": [1e+18, 1e+19, 1e+20, 1e+21], "seebeck_coefficient_microvolt_per_K": {"300 K": [-796, -597, -398, -197], "600 K": [-855, -656, -458, -259], "900 K": [-889, -690, -492, -294]}, "seebeck_coefficient_with_scattering_by_density_of_states_microvolt_per_K": {"300 K": [-787, -589, -390, -190], "600 K": [-845, -647, -448, -250], "900 K": [-882, -683, -485, -286]}, "seebeck_coefficient_by_axis_microvolt_per_K": {"best conducting": {"300 K": [-786, -587, -388, -184], "600 K": [-827, -628, -430, -229], "900 K": [-859, -661, -462, -263]}, "second": {"300 K": [-800, -602, -403, -203], "600 K": [-875, -677, -479, -282], "900 K": [-923, -724, -526, -327]}, "third": {"300 K": [-835, -636, -438, -242], "600 K": [-903, -705, -506, -309], "900 K": [-910, -711, -513, -315]}}, "conductivity_over_relaxation_time_1e18_per_ohm_m_s": {"300 K": [0.00086, 0.0086, 0.085, 0.77], "600 K": [0.00042, 0.0042, 0.042, 0.39], "900 K": [0.00027, 0.0027, 0.027, 0.26]}, "conductivity_over_relaxation_time_by_axis_1e18_per_ohm_m_s": {"best conducting": {"300 K": [0.0017, 0.017, 0.17, 1.5], "600 K": [0.0007, 0.007, 0.069, 0.64], "900 K": [0.00039, 0.0039, 0.039, 0.36]}, "second": {"300 K": [0.00054, 0.0054, 0.054, 0.49], "600 K": [0.00029, 0.0029, 0.029, 0.28], "900 K": [0.00021, 0.0021, 0.021, 0.21]}, "third": {"300 K": [0.00038, 0.0038, 0.037, 0.35], "600 K": [0.00027, 0.0027, 0.027, 0.27], "900 K": [0.00021, 0.0021, 0.021, 0.2]}}, "fermi_level_above_the_conduction_band_bottom_eV": {"300 K": [-0.21, -0.15, -0.09, -0.02], "600 K": [-0.46, -0.34, -0.22, -0.09], "900 K": [-0.72, -0.54, -0.36, -0.18]}, "conductivity_mass_in_electron_masses": {"300 K": [33, 33, 33, 36], "600 K": [67, 67, 67, 72], "900 K": [100, 100, 100, 110]}, "seebeck_mass_in_electron_masses": {"300 K": [10, 10, 10, 9.4], "600 K": [8.2, 8.2, 8.2, 7.9], "900 K": [7.1, 7.1, 7.1, 6.9]}, "highest_power_factor_over_relaxation_time_1e10_W_per_m_K2_s": {"300 K": 3.0, "600 K": 2.6, "900 K": 2.2}, "doping_at_that_power_factor_per_cm3": {"300 K": 1e+21, "600 K": 1e+21, "900 K": 1e+21}, "seebeck_coefficient_at_that_power_factor_microvolt_per_K": {"300 K": -197, "600 K": -259, "900 K": -294}, "gap_of_these_bands_eV": 6.16}, "structure": {"cell": {"a": 5.071, "b": 8.723, "c": 9.766, "beta": 100.72}, "sites": [["Ca", "2a", 0, 0, 0], ["Nb", "4c", 0.0998, 0.6659, 0.2802], ["F", "4c", 0.0938, 0.8156, 0.8551], ["F", "4c", 0.1008, 0.5186, 0.8548], ["F", "4c", 0.153, 0.1639, 0.8545], ["F", "4c", 0.1852, 0.6653, 0.6256], ["F", "4c", 0.2081, 0.0067, 0.6257], ["F", "4c", 0.2106, 0.3259, 0.6254]], "relaxed_in": "r²SCAN+rVV10", "starting_structure": "a guess, made by putting other elements into another crystal's structure, and relaxing or resizing it with learned potentials"}, "ground_state": {"method": "r²SCAN+rVV10", "program": "dft", "energy_above_hull_meV_per_atom": 6, "magnetic_order": "none"}, "notes_on_the_results": {"notes": ["The electrons are so heavy that they may hop rather than move in bands, which the calculation assumes.", "The bands have a gap of 6.16 eV, against a gap of 6.18 eV without spin–orbit coupling.", "Within 0.3 eV of their bottom, the conduction bands have minima at the zone-boundary point k = (0.5, 0.5, −0.5) (one valley, in one spin–orbit branch), at the zone-boundary point k = (0.5, 0.5, −0.5) (one valley, in one spin–orbit branch), at the zone-boundary point k = (0, 1, 0) (one valley, 0.07 eV higher), at the zone-boundary point k = (0, 1, 0) (one valley, 0.11 eV higher) and further off at other points. Here k is in the reciprocal axes of the conventional cell. Valleys with a barrier of under 15 meV between them count as one. Where the coupling parts the spins, a valley that is named for a point may lie beside it. Where two bands cross, the interpolation can make the crossing look like a valley.", "The sums count the calculated bands' states within 1.2 eV of the band edges, with BoltzTraP2's limit on the Fermi function's argument (fd._FD_XMAX) set to 60. For the second set, our script finds the mean squared velocity at each energy in bins of 0.005 meV, on up to eight randomly shifted k-meshes.", "BoltzTraP2 interpolated the bands from 388 k-points that symmetry leaves distinct, and misses further points near the edges by about 1 meV. The crystal's lattice planes lie up to 9.6 Å apart, so each k-point near a band edge was put on a line of 12 across the zone, at right angles to those planes. As a check, the sums were repeated with lines of half as many, and with a Fourier series that is smoother from one line to the next, each time with other random shifts. That changes the given tables of Seebeck coefficients and conductivities by 2% or less, with a coefficient's size taken as at least 86 μV/K and at most 500.", "The highest power factor is sought among the dopings of 10¹⁷ to 10²¹ per cm³ that give the coefficient the carriers' own sign, and leave the Fermi level within 0.5 eV of the gap. At 300, 600 and 900 K it is still rising at one of those limits.", "The remaining notes are on the crystal's structure and ground state.", "The crystal's relaxation began in space group P1 with 15 atoms in the primitive cell, and ended within 0.03 Å of the higher symmetry of space group C2."]}, "run_times": {"this_property": ["r²SCAN single point (15 atoms, 60 k-points): 12 s on 4 vCPUs (AMD EPYC).", "r²SCAN single point (15 atoms, 192 k-points): 12 s on 16 vCPUs (AMD EPYC).", "r²SCAN single point with band energies, 2 runs (15 atoms, 60 k-points): 11 s (bands at 112 k-points) and 14 s (bands at 133 k-points) on 16 vCPUs (AMD EPYC).", "r²SCAN+SOC single point with band energies, 2 runs (15 atoms, 60 k-points): 33 s (bands at 40 k-points) and 42 s (bands at 98 k-points) on 16 vCPUs.", "r²SCAN+SOC single point with band energies, 2 runs (15 atoms, 60 k-points, bands at 148 k-points): 91 to 93 s each on 16 vCPUs (Intel Xeon).", "BoltzTraP2, band interpolation and Boltzmann transport, 3 runs (15 atoms, 54 bands): from 89 s (196 irreducible k-points) to 1.7 min (388 irreducible k-points) on 4 vCPUs (AMD EPYC), summing to 4.7 min.", "BoltzTraP2, band interpolation and search for valleys (15 atoms, 54 bands, 98 irreducible k-points): 5 s on 4 vCPUs (Intel Xeon).", "Together these used 99 vCPU-minutes."]}}